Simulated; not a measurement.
{"formula": "Cs2NaScBr6", "space_group": "Fm-3m", "property": "refractive index and optical absorption", "method": {"name": "r²SCAN+rVV10 by independent particles, moved to HSE06's gap, without excitons, local fields, phonons or spin–orbit coupling", "program": "dft", "known_error": "In our tests on 54 crystals with direct gaps over 1.2 eV, it missed the refractive index measured below the gap by 3% on average, while Abbe numbers were about a quarter too high, and absorption near the edge was often only half the measured."}, "notes": ["The onsets rest on HSE06's gap, which is too narrow in such halides, and leave out excitons, which lower a real edge and so take back part of that error. In our tests on five, that gap lay from 1.5 eV under the measured edge of absorption to 0.3 above it.", "The remaining notes are on the crystal's structure and ground state.", "The gap of a halide in r²SCAN+rVV10 is typically 25 to 35% too narrow, by our tests."], "caution": "Some of these results are doubtful; see the notes after them.", "values": {"refractive_index_at_long_wavelengths": 1.8, "electronic_permittivity": 3.23, "refractive_index_at_589_nm": 1.84, "abbe_number": 27, "onset_of_direct_absorption_at_1_per_μm_eV": 4.66, "onset_above_band_gap_eV": 0.12, "onset_of_direct_absorption_at_10_per_μm_eV": 4.87, "direct_absorption_at_589_nm_per_μm": 0, "efficiency_of_an_ideal_solar_cell_0.5_μm_thick_by_direct_absorption_percent": 0.0}, "structure": {"cell": {"a": 10.977}, "sites": [["Cs", "8c", 0.25, 0.25, 0.25], ["Na", "4a", 0, 0, 0], ["Sc", "4b", 0.5, 0.5, 0.5], ["Br", "24e", 0.2597, 0, 0]], "relaxed_in": "r²SCAN+rVV10", "starting_structure": "a calculated one from the Materials Project"}, "ground_state": {"method": "r²SCAN+rVV10", "program": "dft", "energy_above_hull_meV_per_atom": 0, "magnetic_order": "none"}, "notes_on_the_results": {"notes": ["Every transition is moved up by 0.98 eV, which makes the least direct gap 4.54 eV, as in HSE06. That is also its band gap.", "The transition across r²SCAN+rVV10's least direct gap, at Γ, is forbidden or nearly so: its Kane energy 2|p|²/m is under 0.01 eV. The first transition at that point whose mean Kane energy is 1 eV or more lies 0.27 eV higher.", "Up to 12 eV, the mean ε₂, smoothed by 0.1 eV, has 5 peaks, of which the lowest in energy and the most prominent are 3.5 at 5.1 eV, 2.1 at 6.4 eV, 3.5 at 7.7 eV and 4.1 at 8.7 eV.", "Spin–orbit coupling, which is left out, narrows the band gap by 0.10 eV, and may move the onsets by as much."]}, "run_times": {"this_property": ["HSE06 single point with band energies (10 atoms, 16 k-points, bands at 2 k-points): 7 s on 16 vCPUs (AMD EPYC).", "r²SCAN+rVV10 single point with independent-particle optics (10 atoms, 4×4×4 k-mesh, 103 bands, k·p interpolation between the k-points): 30 s on 4 vCPUs (Intel Xeon).", "r²SCAN+rVV10 single point with independent-particle optics (10 atoms, 4×4×4 k-mesh, 1 k-point for the optics, 33 empty bands): 16 s on 4 vCPUs (Intel Xeon).", "Together these used 4.9 vCPU-minutes."]}}